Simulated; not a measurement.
{"formula": "CdScIO6", "space_group": "P-31c", "property": "relaxed structure and formation energy", "method": {"name": "r²SCAN", "program": "our DFT code", "known_error": "On oxides and halides in our tests, it missed measured formation enthalpies by 0.07 eV per atom and volumes by 1% on average. Its competing phases and elements may have used any of our builds. Put on one zero, their energies agreed within 0.13 meV per atom in nine of ten, but about one magnetic run in fifty ended in another state."}, "notes": ["A learned potential took the relaxation's first steps, and DFT finished it. No distortion of lower symmetry was looked for, except any that an order of spins or orbitals brings, so the crystal may be unstable against one.", "The values with spin–orbit coupling rest on a further run, with no atom moved. All the others leave it out. In our tests on six compounds, our DFT code and VASP differed by 0.01 eV per atom on average in the coupling's effect on the formation energy.", "The hull is built from a list of measured and predicted phases of these elements, in the same method. Most of those were relaxed by a learned potential and then loosely by DFT, which in a few left the potential's cell as it was.", "In our tests the cohesive energies of 22 transition metals missed by 0.4 eV per atom on average, and a compound carries its elements' errors in proportion.", "Our list of phases has no other structure of this formula, so none was compared.", "The gap in r²SCAN is typically 20 to 30% too narrow, by our tests."], "structure": {"cell": {"a": 5.312, "c": 9.403}, "sites": [["Cd", "2b", 0, 0, 0], ["Sc", "2c", "1/3", "2/3", 0.25], ["I", "2d", "2/3", "1/3", 0.25], ["O", "12i", 0.0315, 0.3811, 0.6382]], "relaxed_in": "r²SCAN", "before_relaxation": {"source": "a calculated one from the Alexandria database", "space_group": "P-31c", "cell": {"a": 5.373, "c": 9.58}, "sites": [["Cd", "2b", 0, 0, 0], ["Sc", "2c", "1/3", "2/3", 0.25], ["I", "2d", "2/3", "1/3", 0.25], ["O", "12i", 0.0299, 0.3816, 0.6388]]}}, "values": {"formation_energy_eV_per_atom": -1.55, "energy_above_hull_meV_per_atom": 0, "cohesive_energy_eV_per_atom": 4.15, "band_gap_eV": 2.52, "gap_is_direct": false, "least_direct_gap_eV": 2.78, "density_g_per_cm3": 5.5, "volume_Å3_per_atom": 12.77, "magnetic_order": "none", "formation_energy_with_spin_orbit_eV_per_atom": -1.539, "band_gap_with_spin_orbit_eV": 2.53, "least_direct_gap_with_spin_orbit_eV": 2.78, "dimensions_of_bonding": 3, "is_polar": false, "nearest_neighbours_Å": {"I–O": 1.88, "Sc–O": 2.11, "Cd–O": 2.34}, "neighbours": {"Cd": "6 O at 2.34 Å [CdO₆ octahedron]", "Sc": "6 O at 2.11 Å [ScO₆ octahedron, angles 74 to 97°]", "I": "6 O at 1.88 Å [IO₆ octahedron, angles 85 to 92°]", "O": "1 I at 1.88 Å, 1 Sc at 2.11 Å and 1 Cd at 2.34 Å"}, "shortest_distances_of_other_pairs_Å": {"Cd–Sc": 3.86}, "lowest_mixture_of_other_formulas": [{"formula": "Cd(IO3)2", "space_group": "P2_12_12_1", "share_of_atoms": 0.375, "formation_energy_eV_per_atom": -0.593, "structure_is_from": "the Materials Project"}, {"formula": "Sc2O3", "space_group": "Ia-3", "share_of_atoms": 0.278, "formation_energy_eV_per_atom": -3.857, "structure_is_from": "the Materials Project"}, {"formula": "Cd5I2O12", "space_group": "P2_1", "share_of_atoms": 0.264, "formation_energy_eV_per_atom": -0.886, "structure_is_by_analogy": true}, {"formula": "O2", "space_group": "C2/m", "share_of_atoms": 0.083, "formation_energy_eV_per_atom": -0.028, "structure_is_from": "the Materials Project"}], "energy_above_that_mixture_meV_per_atom": -20}, "notes_on_the_results": {"notes": ["Through its 6 O, Cd shares corners with 6 Sc and 6 I. Through its 6 O, Sc shares edges with 3 I, and corners with 6 Cd. Through its 6 O, I shares edges with 3 Sc, and corners with 6 Cd.", "The formation energy is relative to hcp Cd, hcp Sc (ferromagnetic in r²SCAN, unlike the real metal; the moments lower that metal by about 40 meV per Sc atom), solid I₂ and O₂ molecules.", "The relaxed crystal is itself among the listed phases, one from Alexandria.", "No moments survive from a start with parallel spins.", "The band gap is indirect, from M to Γ. The least direct gap lies at Γ."]}, "run_times": {"relaxation_and_ground_state": ["The learned potential PET-MAD, first guess at the structure, which DFT may not use (18 atoms): 14 s on 4 vCPUs (Intel Xeon).", "Our DFT code, r²SCAN single point, 3 runs (18 atoms): from 10 s (48 k-points) to 16 s (196 k-points) on 4 vCPUs (Intel Xeon), summing to 42 s.", "Our DFT code, r²SCAN relaxation (18 atoms, 48 k-points, 6 steps): 28 s on 4 vCPUs (Intel Xeon).", "Our DFT code, r²SCAN single point with band energies (18 atoms, 48 k-points, bands at 52 k-points): 13 s on 16 vCPUs (Intel Xeon).", "Our DFT code, r²SCAN single point with band energies (18 atoms, 48 k-points, bands at 9 k-points): 13 s on 4 vCPUs (Intel Xeon).", "Our DFT code, r²SCAN+SOC single point with band energies (18 atoms, 48 k-points, bands at 10 k-points): 9 s on 16 vCPUs (Intel Xeon).", "Together these used 12 vCPU-minutes."]}}